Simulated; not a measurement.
{"formula": "Rb2CuCo3F12", "space_group": "P-1", "property": "electric field gradients and quadrupole couplings", "method": {"name": "r²SCAN+U (U = 2.3 eV on Co)", "program": "dft", "known_error": "In our tests on 74 crystals, none a known magnet or with a U, 83 quadrupole couplings lay typically 10% from the measured ones, but small ones can be far off, and in four salts with nearly degenerate d orbitals Fe's Mössbauer splittings were mostly 1.6 to 3 times too large."}, "notes": ["The gradients are for atoms at rest. Vzz is the tensor's principal value of largest size. A coupling is the size of eQVzz/h, for the isotope's tabulated quadrupole moment Q (Stone, IAEA, INDC(NDS)-0833, 2021). A site's number counts its element's sites in the structure's order.", "The gradients are those of the magnetic state, whose order, uneven filling of the orbitals or slight distortion can give a site a gradient or an asymmetry that the structure's symmetry forbids. Where it makes a site's atoms differ, the largest is given. An NQR line leaves out the hyperfine field of that order, which would split it.", "The remaining notes are on the crystal's structure and ground state.", "r²SCAN+U can choose the wrong magnetic order, or give one to a crystal that really has none.", "With a U, an order of the d orbitals can distort a crystal far more than it really does."], "caution": "The crystal's structure or ground state is in some doubt; see the notes after the results.", "structure": {"cell": {"a": 7.115, "b": 7.145, "c": 7.318, "alpha": 90.74, "beta": 118.59, "gamma": 119.34}, "sites": [["Rb", "2i", 0.2517, 0.3714, 0.6333], ["Cu", "1a", 0, 0, 0], ["Co", "1c", 0, 0.5, 0], ["Co", "1d", 0.5, 0, 0], ["Co", "1f", 0.5, 0, 0.5], ["F", "2i", 0.1361, 0.3186, 0.0873], ["F", "2i", 0.2261, 0.683, 0.3073], ["F", "2i", 0.2393, 0.0749, 0.9239], ["F", "2i", 0.2596, 0.6625, 0.9466], ["F", "2i", 0.2835, 0.0932, 0.3553], ["F", "2i", 0.3558, 0.9193, 0.6781]], "relaxed_in": "r²SCAN+U (U = 2.3 eV on Co)", "starting_structure": "a calculated one from the Alexandria database"}, "values": {"sites": {"Rb": {"Vzz_1e21_V_per_m2": -0.99, "asymmetry": 0.22, "isotope": "87Rb", "quadrupole_coupling_size_MHz": 3.19, "highest_NQR_line_MHz": 1.61}, "Cu": {"Vzz_1e21_V_per_m2": -18.5, "asymmetry": 0.38, "Vzz_axis": "at 89° to its shortest bond (to F)", "isotope": "63Cu", "quadrupole_coupling_size_MHz": 98.2, "highest_NQR_line_MHz": 50.2}, "Co1": {"Vzz_1e21_V_per_m2": 19.6, "asymmetry": 0.58, "isotope": "59Co", "quadrupole_coupling_size_MHz": 199, "highest_NQR_line_MHz": 41.1}, "Co2": {"Vzz_1e21_V_per_m2": 9.22, "asymmetry": 0.54, "isotope": "59Co", "quadrupole_coupling_size_MHz": 93.7, "highest_NQR_line_MHz": 19.5}, "Co3": {"Vzz_1e21_V_per_m2": 15.6, "asymmetry": 0.3, "isotope": "59Co", "quadrupole_coupling_size_MHz": 158, "highest_NQR_line_MHz": 33.6}, "F1": {"Vzz_1e21_V_per_m2": 11.0, "asymmetry": 0.33}, "F2": {"Vzz_1e21_V_per_m2": 10.5, "asymmetry": 0.14}, "F3": {"Vzz_1e21_V_per_m2": 10.2, "asymmetry": 0.41}, "F4": {"Vzz_1e21_V_per_m2": 8.48, "asymmetry": 0.39}, "F5": {"Vzz_1e21_V_per_m2": 7.65, "asymmetry": 0.46}, "F6": {"Vzz_1e21_V_per_m2": 8.7, "asymmetry": 0.29}}}, "ground_state": {"method": "r²SCAN+U", "program": "dft", "energy_above_hull_meV_per_atom": 10, "magnetic_order": "ferrimagnetic", "kind_of_order_is_decided_in_this_method": false}, "notes_on_the_results": {"notes": ["By Löwdin's projections, Cu's d orbitals hold 9.14 electrons, and dxy + dx²−y² − (dxz + dyz)/2 − dz² is −0.65, with z along the axis of Vzz. These counts move charge from anions to cations, so they compare only between sites with like neighbours, and to about 0.03 electron. A positive imbalance makes Vzz more positive, but uneven p orbitals, which aren't counted, often outweigh it.", "The remaining notes are on the crystal's structure and ground state.", "The crystal's relaxation began in space group R-3m with 18 atoms in the primitive cell, and didn't keep that symmetry.", "Against the structure on which the magnetic orders were first compared, the lowest one's relaxation strains the crystal by up to 3.1% and shifts atoms by up to 0.24 Å.", "The magnetic order is in doubt, since the runs that ranked the orders may have filled the orbitals differently.", "The electrons with a U may settle in several states, and this is the lowest that a search found in this cell.", "The crystal has moments on Cu, which has no U, and in our tests on such compounds the gap in r²SCAN+U was typically a third of HSE06's."]}, "run_times": {"this_property": ["r²SCAN+U single point with electric field gradients (18 atoms, 150 k-points, spin-polarised): 1.8 min on 16 vCPUs (Intel Xeon).", "r²SCAN+U single point (18 atoms, 150 k-points, spin-polarised): 1.7 min on 16 vCPUs (Intel Xeon).", "Together these used 55 vCPU-minutes."]}}